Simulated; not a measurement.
{"material": "TaIr₃ on 4H-SiC(000-1)", "family": "contacts to silicon carbide", "design": {"semiconductor": "4H-SiC", "face": "(000-1)", "contact": "TaIr3"}, "name": "TaIr₃ on 4H-SiC(000-1)", "semiconductor": "4H-SiC", "semiconductor_face": "(000-1)", "contact": "TaIr3", "contact_structure": "relaxed from COD 1538001", "contact_space_group": "Pm-3m", "spin": "none, so any magnetic order is left out", "terminating_element": null, "segregated_element": null, "method": "Periodic cells of alternating semiconductor and contact, each with two interfaces and its own orientation of the contact, which takes the strain. The learned potential PET-MAD chose each cell's endings and arrangement. Our DFT code then relaxed all but the semiconductor's middle in r²SCAN (PAW, 480 eV). A barrier joins r²SCAN's Fermi level to the bulk's HSE06 band edges through the electrostatic potential in that middle, with spin–orbit coupling in the valence edge. It is the named face's, and the interface energy is the mean of that face's and the opposite one's. The interface energy is against the bulk semiconductor and the strained contact, whose strain energy is the learned potential's, at the chemical potentials given, which are in the middle of any range that is left free, and against the pure element for any added atoms. That with no reservoir has each cell at the potentials that favour it least, of those that the two crystals allow. A relaxation has settled once its forces are under 0.12 eV/Å and the next step promises under 0.03 eV, or once they are under 0.35 eV/Å and two steps have gained under 0.03 eV.", "check_against_measurements": {"summary": "This method failed its comparison with measurements on such contacts. Against 8 published barriers of cleanly laid or reacted contacts on bare 6H-SiC, it was 0.39 eV off (root mean square), and 0.18 eV too high on average. Seven more, on oxygen-covered 3C-SiC, were 0.71 eV too low. Over all 15, the difference between two contacts was 0.51 eV off, which is worse than the 0.41 eV of predicting none, and had the right sign in only 12 of 23 pairs that differ by 0.2 eV or more. Most compounds, and interface energies, are unchecked. The calculated gaps are 0.11 to 0.14 eV under the measured ones in Hara's thesis (Kyoto University). So these values are this method's, and aren't known to be a real contact's.", "properties": {}}, "notes": ["with one cell, the barrier is that of the arrangement found, and another search could give a different one", "on this polar face the barrier is rough, as the potential's slope in the semiconductor's middle is followed in a straight line to the face", "every interface is clean and at 0 K; the search lets the outer 3 to 4 Å of each crystal mix, which for a reactive metal can take up most or all of the contact, as that may be only 11 Å thick", "the search is short and can miss the lowest arrangement, and the barriers have no image lowering or band bending", "the k-mesh is shifted to leave out the zone's centre, so states at a band's very edge aren't sampled; a negative barrier means that the Fermi level lies in the band, and its size is rough", "VASP supplied the band edges' small steps from the k-mesh to the true extrema, and the spin–orbit shift", "the search could add or remove outer atoms, so the element that meets the contact needn't be the one that usually ends this face"], "electron_barrier_eV": 0.67, "hole_barrier_eV": 2.46, "hse06_band_gap_eV": 3.14, "interface_energy_J_per_m2": 1.52, "interface_energy_with_no_reservoir_J_per_m2": 2.4, "values_are": "means over the cells", "cells_without_a_result": 0, "barrier_standard_error_eV": 0.27, "barrier_standard_error_is": "from the 0.27 eV by which such a contact's cells usually scatter", "chemical_potentials_against_the_elements_eV": {"Si": -0.36, "C": -0.36, "Ta": -1.5, "Ir": -0.5}, "cells": [{"contact_face": "(100)", "contact_strains_percent": [0.4, -3.4], "area_angstrom2": 73.7, "formula": "C72Ir54Si82Ta15", "electron_barrier_eV": 0.67, "hole_barrier_eV": 2.46, "interface_energy_J_per_m2": 1.52, "rough_electron_barrier_at_the_opposite_face_eV": 2.04, "k_mesh": [6, 2, 1], "largest_force_eV_per_angstrom": 0.109, "relaxation_settled": true, "thickest_mixed_layer_angstrom": 0.0, "contact_atoms": 69, "contact_atoms_over_3.6_angstrom_from_the_semiconductors": 40, "structure_from_the_learned_potential": {"lattice_angstrom": [[4.614, 2.664, 0.0], [-9.227, 10.655, 0.0], [0.678, 1.661, 35.833]], "species": ["Ir", "Ir", "Ir", "Ir", "Ta", "Ir", "Ta", "Ta", "Ta", "Ta", "Ir", "Ir", "Ir", "Ir", "Si", "Ir", "Ir", "Ir", "Ir", "Ir", "Si", "Si", "Si", "Si", "Si", "Si", "Si", "Si", "Si", "C", "C", "C", "C", "C", "C", "C", "C", "C", "Si", "Si", "Si", "Si", "Si", "Si", "Si", "Si", "Si", "C", "C", "C", "C", "C", "C", "C", "C", "C", "Si", "Si", "Si", "Si", "Si", "Si", "Si", "Si", "Si", "C", "C", "C", "C", "C", "C", "C", "C", "C", "Si", "Si", "Si", "Si", "Si", "Si", "Si", "Si", "Si", "C", "C", "C", "C", "C", "C", "C", "C", "C", "Si", "Si", "Si", "Si", "Si", "Si", "Si", "Si", "Si", "C", "C", "C", "C", "C", "C", "C", "C", "C", "Si", "Si", "Si", "Si", "Si", "Si", "Si", "Si", "Si", "C", "C", "C", "C", "C", "C", "C", "C", "C", "Si", "Si", "Si", "Si", "Si", "Si", "Si", "Si", "Si", "C", "C", "C", "C", "C", "C", "C", "C", "C", "Si", "Si", "Si", "Si", "Si", "Si", "Si", "Si", "Si", "C", "C", "C", "C", "C", "C", "C", "C", "C", "Si", "Si", "Si", "Si", "Si", "Si", "Si", "Si", "Si", "Ir", "Ir", "Ir", "Ir", "Ir", "Ir", "Ir", "Ir", "Ir", "Ir", "Ta", "Ta", "Ta", "Ta", "Ta", "Ir", "Ir", "Ir", "Ir", "Ir", "Ir", "Ir", "Ir", "Ir", "Ir", "Ir", "Ir", "Ir", "Ir", "Ir", "Ta", "Ta", "Ta", "Ta", "Ta", "Ir", "Ir", "Ir", "Ir", "Ir", "Ir", "Ir", "Ir", "Ir", "Ir", "Ir", "Ir", "Ir", "Ir", "Ir"], "cartesian_positions_angstrom": [[3.199, 2.358, -14.626], [-3.308, 8.202, -14.613], [-6.97, 9.272, -14.612], [-0.475, 3.456, -14.612], [-1.995, 5.804, -14.622], [0.375, 7.053, -14.582], [1.882, 4.759, -14.621], [-4.669, 10.61, -14.607], [0.879, 1.017, -14.59], [-5.6, 6.874, -14.586], [1.365, 2.89, -12.766], [-1.451, 7.695, -12.757], [-6.447, 11.14, -12.736], [-2.871, 10.086, -12.73], [-0.073, 5.237, -12.72], [-4.184, 12.544, -12.707], [-5.137, 8.692, -12.698], [-3.724, 6.295, -12.674], [-2.311, 3.991, -12.666], [-0.96, 1.595, -12.668], [-1.502, 2.677, -10.463], [-3.08, 5.343, -10.462], [-9.214, 10.65, -10.448], [-4.604, 8.006, -10.438], [-3.07, 10.654, -10.418], [-6.159, 10.659, -10.421], [-1.554, 7.997, -10.41], [1.54, 2.662, -10.412], [-0.01, 5.321, -10.345], [1.539, 6.216, -9.797], [3.085, 3.554, -9.775], [-4.623, 6.225, -9.769], [-4.612, 11.534, -9.761], [-6.156, 8.888, -9.755], [-1.547, 6.211, -9.76], [-7.698, 11.549, -9.754], [0.002, 3.557, -9.742], [-3.078, 8.876, -9.738], [-3.072, 3.556, -7.886], [3.082, 3.555, -7.883], [-4.616, 6.221, -7.88], [-4.614, 11.544, -7.878], [-7.694, 11.545, -7.876], [-6.151, 8.884, -7.873], [-1.546, 6.217, -7.875], [-3.077, 8.883, -7.866], [0.001, 3.552, -7.865], [-0.001, 7.104, -7.261], [1.542, 4.445, -7.255], [-6.154, 12.434, -7.254], [-1.538, 9.771, -7.245], [-7.692, 9.77, -7.247], [-1.541, 4.441, -7.249], [-3.08, 7.104, -7.245], [-0.002, 1.778, -7.243], [-4.616, 9.77, -7.242], [0.0, 1.777, -5.353], [-7.69, 9.768, -5.356], [-6.152, 12.433, -5.36], [-6.151, 7.106, -5.355], [-4.614, 9.77, -5.354], [0.0, 7.105, -5.362], [-3.077, 7.104, -5.355], [1.54, 4.444, -5.359], [-1.539, 4.442, -5.356], [1.538, 0.889, -4.718], [-6.152, 8.881, -4.717], [-4.616, 11.546, -4.717], [-4.614, 6.214, -4.718], [-3.076, 8.88, -4.717], [-3.077, 3.554, -4.719], [-1.537, 6.217, -4.719], [3.075, 3.553, -4.718], [0.001, 3.555, -4.72], [1.538, 0.888, -2.832], [-6.152, 8.879, -2.832], [-4.614, 11.543, -2.832], [-4.614, 6.215, -2.832], [-3.076, 8.879, -2.832], [-3.076, 3.552, -2.832], [-1.538, 6.215, -2.832], [3.076, 3.552, -2.832], [0.0, 3.552, -2.832], [-6.152, 10.655, -2.209], [-4.614, 7.991, -2.209], [-3.076, 10.655, -2.209], [-3.076, 5.327, -2.209], [-1.538, 7.991, -2.209], [-1.538, 2.664, -2.209], [0.0, 5.327, -2.209], [0.0, 0.0, -2.209], [1.538, 2.664, -2.209], [-6.152, 10.655, -0.315], [-4.614, 7.991, -0.315], [-3.076, 10.655, -0.315], [-3.076, 5.327, -0.315], [-1.538, 7.991, -0.315], [-1.538, 2.664, -0.315], [0.0, 5.327, -0.315], [0.0, 0.0, -0.315], [1.538, 2.664, -0.315], [1.538, 0.888, 0.315], [-6.152, 8.879, 0.315], [-4.614, 11.543, 0.315], [-4.614, 6.215, 0.315], [-3.076, 8.879, 0.315], [-3.076, 3.552, 0.315], [-1.538, 6.215, 0.315], [3.076, 3.552, 0.315], [0.0, 3.552, 0.315], [1.538, 0.888, 2.203], [-6.152, 8.879, 2.203], [-4.614, 11.543, 2.203], [-4.614, 6.215, 2.203], [-3.076, 8.879, 2.203], [-3.076, 3.552, 2.203], [-1.538, 6.215, 2.203], [3.076, 3.552, 2.203], [0.0, 3.552, 2.203], [0.0, 1.776, 2.826], [-7.69, 9.767, 2.826], [-6.152, 12.431, 2.826], [-6.152, 7.103, 2.826], [-4.614, 9.767, 2.826], [0.0, 7.103, 2.826], [-3.076, 7.103, 2.826], [1.538, 4.44, 2.826], [-1.538, 4.44, 2.826], [0.005, 1.779, 4.702], [-7.694, 9.764, 4.716], [-6.139, 12.418, 4.704], [-6.159, 7.108, 4.72], [-4.61, 9.754, 4.722], [-0.009, 7.112, 4.722], [-3.074, 7.093, 4.72], [1.534, 4.456, 4.704], [-1.542, 4.436, 4.716], [1.548, 0.894, 5.339], [-6.163, 8.888, 5.366], [-4.602, 11.515, 5.374], [-4.625, 6.232, 5.367], [-3.067, 8.859, 5.368], [-3.094, 3.574, 5.374], [-1.535, 6.2, 5.366], [3.067, 3.546, 5.3], [0.012, 3.556, 5.339], [3.065, 3.544, 7.152], [0.02, 3.556, 7.21], [1.554, 0.9, 7.21], [-4.638, 6.255, 7.252], [-3.051, 8.835, 7.254], [-1.525, 6.179, 7.25], [-6.176, 8.905, 7.25], [-3.105, 3.596, 7.275], [-4.588, 11.491, 7.276], [-4.597, 13.289, 7.727], [-1.552, 2.689, 7.726], [-4.646, 8.063, 7.892], [-1.489, 7.924, 7.892], [-3.113, 5.408, 7.92], [-3.023, 10.579, 7.921], [1.545, 2.665, 7.902], [-6.17, 10.687, 7.925], [0.021, 5.292, 7.924], [-0.18, 0.353, 9.49], [-1.32, 2.329, 9.49], [-4.841, 8.436, 9.747], [-1.262, 7.568, 9.747], [-3.341, 5.846, 9.778], [-2.761, 10.16, 9.78], [-6.256, 10.85, 9.835], [0.121, 5.134, 9.835], [1.553, 2.669, 9.837], [-5.371, 6.671, 11.186], [-3.059, 7.994, 11.184], [3.413, 2.087, 11.312], [1.979, 4.571, 11.315], [-0.308, 3.251, 11.324], [1.123, 0.77, 11.326], [0.614, 6.931, 11.336], [-4.456, 10.381, 11.342], [-6.741, 9.069, 11.353], [-1.668, 5.608, 11.357], [-3.976, 12.243, 13.31], [-2.149, 3.756, 13.311], [1.554, 2.673, 13.318], [-4.919, 8.555, 13.327], [-1.204, 7.446, 13.326], [-3.551, 6.18, 13.285], [-2.576, 9.821, 13.287], [-0.755, 1.341, 13.293], [0.174, 5.065, 13.348], [-6.294, 10.937, 13.351], [-3.063, 8.0, 15.29], [0.623, 6.95, 15.284], [3.401, 2.148, 15.298], [-6.75, 9.049, 15.291], [-0.291, 3.202, 15.292], [-4.439, 10.383, 15.289], [-5.372, 6.666, 15.291], [2.021, 4.537, 15.295], [1.089, 0.81, 15.294], [-1.687, 5.614, 15.286], [-4.924, 8.527, 17.274], [-1.214, 7.473, 17.279], [1.567, 2.678, 17.265], [-3.986, 12.265, 17.284], [-2.146, 3.737, 17.276], [-2.609, 9.85, 17.278], [-3.528, 6.142, 17.267], [-0.747, 1.354, 17.276], [-6.29, 10.926, 17.259], [0.161, 5.076, 17.255], [-3.078, 7.976, 19.242], [0.629, 6.932, 19.235], [3.4, 2.144, 19.226], [-6.756, 9.062, 19.229], [-0.285, 3.232, 19.229], [-4.453, 10.395, 19.224], [-5.385, 6.661, 19.244], [2.023, 4.549, 19.232], [1.096, 0.812, 19.222], [-1.681, 5.605, 19.225]]}, "structure_relaxed_in_r2scan": {"lattice_angstrom": [[4.614, 2.664, 0.0], [-9.227, 10.655, 0.0], [0.612, 1.692, 35.842]], "species": ["Ir", "Ir", "Ir", "Ir", "Ta", "Ir", "Ta", "Ta", "Ta", "Ta", "Ir", "Ir", "Ir", "Ir", "Si", "Ir", "Ir", "Ir", "Ir", "Ir", "Si", "Si", "Si", "Si", "Si", "Si", "Si", "Si", "Si", "C", "C", "C", "C", "C", "C", "C", "C", "C", "Si", "Si", "Si", "Si", "Si", "Si", "Si", "Si", "Si", "C", "C", "C", "C", "C", "C", "C", "C", "C", "Si", "Si", "Si", "Si", "Si", "Si", "Si", "Si", "Si", "C", "C", "C", "C", "C", "C", "C", "C", "C", "Si", "Si", "Si", "Si", "Si", "Si", "Si", "Si", "Si", "C", "C", "C", "C", "C", "C", "C", "C", "C", "Si", "Si", "Si", "Si", "Si", "Si", "Si", "Si", "Si", "C", "C", "C", "C", "C", "C", "C", "C", "C", "Si", "Si", "Si", "Si", "Si", "Si", "Si", "Si", "Si", "C", "C", "C", "C", "C", "C", "C", "C", "C", "Si", "Si", "Si", "Si", "Si", "Si", "Si", "Si", "Si", "C", "C", "C", "C", "C", "C", "C", "C", "C", "Si", "Si", "Si", "Si", "Si", "Si", "Si", "Si", "Si", "C", "C", "C", "C", "C", "C", "C", "C", "C", "Si", "Si", "Si", "Si", "Si", "Si", "Si", "Si", "Si", "Ir", "Ir", "Ir", "Ir", "Ir", "Ir", "Ir", "Ir", "Ir", "Ir", "Ta", "Ta", "Ta", "Ta", "Ta", "Ir", "Ir", "Ir", "Ir", "Ir", "Ir", "Ir", "Ir", "Ir", "Ir", "Ir", "Ir", "Ir", "Ir", "Ir", "Ta", "Ta", "Ta", "Ta", "Ta", "Ir", "Ir", "Ir", "Ir", "Ir", "Ir", "Ir", "Ir", "Ir", "Ir", "Ir", "Ir", "Ir", "Ir", "Ir"], "cartesian_positions_angstrom": [[3.271, 2.315, -14.662], [-3.237, 8.171, -14.632], [-6.904, 9.24, -14.645], [-0.414, 3.406, -14.64], [-1.906, 5.782, -14.631], [0.44, 7.02, -14.585], [1.949, 4.71, -14.636], [-4.603, 10.578, -14.619], [0.95, 0.987, -14.577], [-5.534, 6.844, -14.578], [1.448, 2.851, -12.775], [-1.377, 7.694, -12.75], [-6.381, 11.109, -12.752], [-2.823, 10.07, -12.74], [0.015, 5.065, -12.713], [-4.11, 12.506, -12.719], [-5.084, 8.655, -12.718], [-3.624, 6.264, -12.704], [-2.243, 3.941, -12.692], [-0.886, 1.551, -12.708], [-1.524, 2.696, -10.468], [-3.096, 5.347, -10.456], [-9.229, 10.643, -10.44], [-4.626, 8.029, -10.419], [-3.075, 10.642, -10.415], [-6.193, 10.666, -10.407], [-1.581, 8.004, -10.404], [1.511, 2.671, -10.409], [-0.03, 5.32, -10.332], [1.516, 6.222, -9.784], [3.066, 3.558, -9.792], [-4.647, 6.239, -9.779], [-4.627, 11.523, -9.771], [-6.181, 8.896, -9.745], [-1.564, 6.214, -9.753], [-7.727, 11.556, -9.746], [-0.021, 3.558, -9.728], [-3.095, 8.875, -9.722], [-3.083, 3.561, -7.88], [3.072, 3.562, -7.889], [-4.626, 6.229, -7.88], [-4.62, 11.545, -7.879], [-7.707, 11.55, -7.872], [-6.163, 8.889, -7.867], [-1.556, 6.222, -7.869], [-3.088, 8.885, -7.857], [-0.013, 3.555, -7.862], [-0.011, 7.112, -7.253], [1.532, 4.447, -7.25], [-6.16, 12.438, -7.254], [-1.546, 9.775, -7.237], [-7.703, 9.775, -7.239], [-1.55, 4.447, -7.238], [-3.088, 7.106, -7.234], [-0.012, 1.783, -7.236], [-4.625, 9.774, -7.233], [-0.007, 1.778, -5.351], [-7.697, 9.771, -5.352], [-6.156, 12.435, -5.358], [-6.155, 7.107, -5.35], [-4.62, 9.772, -5.349], [-0.005, 7.108, -5.356], [-3.082, 7.105, -5.349], [1.536, 4.444, -5.356], [-1.544, 4.443, -5.351], [1.534, 0.892, -4.716], [-6.157, 8.882, -4.713], [-4.62, 11.547, -4.714], [-4.618, 6.217, -4.713], [-3.08, 8.882, -4.714], [-3.081, 3.554, -4.716], [-1.541, 6.218, -4.715], [3.071, 3.554, -4.715], [-0.003, 3.555, -4.717], [1.538, 0.888, -2.832], [-6.152, 8.879, -2.832], [-4.614, 11.543, -2.832], [-4.614, 6.215, -2.832], [-3.076, 8.879, -2.832], [-3.076, 3.552, -2.832], [-1.538, 6.215, -2.832], [3.076, 3.552, -2.832], [0.0, 3.552, -2.832], [-6.152, 10.655, -2.209], [-4.614, 7.991, -2.209], [-3.076, 10.655, -2.209], [-3.076, 5.327, -2.209], [-1.538, 7.991, -2.209], [-1.538, 2.664, -2.209], [0.0, 5.327, -2.209], [0.0, 0.0, -2.209], [1.538, 2.664, -2.209], [-6.152, 10.655, -0.315], [-4.614, 7.991, -0.315], [-3.076, 10.655, -0.315], [-3.076, 5.327, -0.315], [-1.538, 7.991, -0.315], [-1.538, 2.664, -0.315], [0.0, 5.327, -0.315], [0.0, 0.0, -0.315], [1.538, 2.664, -0.315], [1.538, 0.888, 0.315], [-6.152, 8.879, 0.315], [-4.614, 11.543, 0.315], [-4.614, 6.215, 0.315], [-3.076, 8.879, 0.315], [-3.076, 3.552, 0.315], [-1.538, 6.215, 0.315], [3.076, 3.552, 0.315], [0.0, 3.552, 0.315], [1.538, 0.888, 2.203], [-6.152, 8.879, 2.203], [-4.614, 11.543, 2.203], [-4.614, 6.215, 2.203], [-3.076, 8.879, 2.203], [-3.076, 3.552, 2.203], [-1.538, 6.215, 2.203], [3.076, 3.552, 2.203], [0.0, 3.552, 2.203], [0.0, 1.776, 2.826], [-7.69, 9.767, 2.826], [-6.152, 12.431, 2.826], [-6.152, 7.103, 2.826], [-4.614, 9.767, 2.826], [0.0, 7.103, 2.826], [-3.076, 7.103, 2.826], [1.538, 4.44, 2.826], [-1.538, 4.44, 2.826], [0.008, 1.78, 4.709], [-7.694, 9.767, 4.718], [-6.138, 12.422, 4.709], [-6.159, 7.109, 4.72], [-4.611, 9.754, 4.721], [-0.008, 7.113, 4.72], [-3.073, 7.094, 4.719], [1.537, 4.456, 4.709], [-1.539, 4.437, 4.719], [1.551, 0.898, 5.341], [-6.164, 8.889, 5.362], [-4.601, 11.512, 5.369], [-4.626, 6.235, 5.363], [-3.066, 8.858, 5.367], [-3.094, 3.579, 5.37], [-1.533, 6.202, 5.362], [3.07, 3.548, 5.314], [0.015, 3.558, 5.341], [3.082, 3.555, 7.177], [0.026, 3.564, 7.216], [1.561, 0.903, 7.216], [-4.636, 6.26, 7.247], [-3.051, 8.833, 7.253], [-1.516, 6.187, 7.246], [-6.172, 8.909, 7.246], [-3.103, 3.608, 7.272], [-4.582, 11.489, 7.272], [-4.576, 13.279, 7.722], [-1.552, 2.716, 7.722], [-4.651, 8.067, 7.891], [-1.481, 7.927, 7.89], [-3.108, 5.425, 7.91], [-3.016, 10.574, 7.911], [1.549, 2.67, 7.911], [-6.164, 10.686, 7.926], [0.023, 5.302, 7.926], [-0.205, 0.364, 9.477], [-1.323, 2.304, 9.476], [-4.844, 8.398, 9.756], [-1.26, 7.611, 9.754], [-3.312, 5.821, 9.769], [-2.791, 10.189, 9.772], [-6.251, 10.836, 9.837], [0.11, 5.15, 9.836], [1.557, 2.675, 9.848], [-5.367, 6.673, 11.222], [-3.055, 7.997, 11.141], [3.405, 2.079, 11.3], [1.972, 4.572, 11.305], [-0.304, 3.255, 11.293], [1.124, 0.77, 11.299], [0.603, 6.944, 11.322], [-4.455, 10.369, 11.343], [-6.733, 9.055, 11.346], [-1.67, 5.62, 11.36], [-3.982, 12.25, 13.322], [-2.143, 3.746, 13.322], [1.551, 2.67, 13.308], [-4.917, 8.551, 13.352], [-1.206, 7.446, 13.348], [-3.545, 6.174, 13.304], [-2.578, 9.825, 13.305], [-0.756, 1.339, 13.301], [0.166, 5.072, 13.341], [-6.292, 10.923, 13.344], [-3.063, 7.997, 15.292], [0.624, 6.945, 15.285], [3.397, 2.143, 15.284], [-6.748, 9.048, 15.295], [-0.29, 3.201, 15.279], [-4.441, 10.387, 15.29], [-5.371, 6.664, 15.294], [2.018, 4.536, 15.28], [1.088, 0.811, 15.279], [-1.684, 5.61, 15.29], [-4.918, 8.523, 17.279], [-1.216, 7.472, 17.287], [1.566, 2.672, 17.262], [-3.99, 12.268, 17.286], [-2.141, 3.729, 17.277], [-2.607, 9.851, 17.271], [-3.524, 6.132, 17.265], [-0.749, 1.35, 17.261], [-6.288, 10.922, 17.25], [0.166, 5.076, 17.245], [-3.071, 7.974, 19.242], [0.63, 6.932, 19.229], [3.399, 2.14, 19.215], [-6.754, 9.062, 19.223], [-0.288, 3.224, 19.212], [-4.45, 10.39, 19.224], [-5.379, 6.66, 19.24], [2.02, 4.543, 19.22], [1.095, 0.812, 19.208], [-1.678, 5.6, 19.229]]}}], "notes_on_the_results": {"notes": ["the search could add or remove atoms at the chemical potentials given, as if from a reservoir, and the interface energy includes what that gained; had the two crystals been their only source, with pure elements left over, the same cells would give 2.40 J/m², or less if those elements reacted in turn"]}, "run_times": ["structure search with the learned potential PET-MAD, 2 runs (74 to 223 atoms): 418 to 2,045 s each on 16 vCPUs (AMD EPYC).", "r²SCAN relaxation in our DFT code (223 atoms): 498 s on 16 vCPUs (Intel Xeon).", "r²SCAN single point in our DFT code (223 atoms): 1,649 s on 16 vCPUs (Intel Xeon)."]}